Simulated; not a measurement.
{"step": "Ni(PF3)2* → Ni(PF3)* + PF3*", "face": "NiSi(010)", "about": "Part of a network of reactions for the thermal atomic layer deposition of NiSi on itself. The slab was cut from the crystal at rev-vdW-DF2's lattice (a = 5.156, b = 3.364, c = 5.600 Å), and is 6.7 Å thick, with its lowest 40% of atoms held and Ni and Si outermost. In rev-vdW-DF2 its surface energy is 16% above that of the lowest face that was tried, (111), at chemical potentials midway between those of the film's equilibria with its two neighbouring solids. In rev-vdW-DF2's tests of this slab with Cl, CO and an adatom, a finer k-mesh than the energies' moved an energy of adsorption by up to 0.01 eV (0.9%), a wider cell (where the site was the same) by 0.05 eV (3.9%), and more held layers by 0.03 eV (2.3%), where the percentages are of those energies' mean size. Large adsorbates in the wide cell also shift the top atoms sideways, by up to 0.5 Å, which those tests don't cover. ", "method": "Plane-wave PAW DFT in our DFT code. rev-vdW-DF2 made the structures and vibrations, from starts that learned potentials proposed, and r²SCAN+rVV10, optB88-vdW and RPBE are single points on those structures. optB88-vdW is close kin to rev-vdW-DF2, so their agreement shows little, and RPBE has no dispersion, so it binds large fragments too weakly. A star marks what is adsorbed. Each fragment is alone in its cell on a clean face, where a film that grows is crowded and rough. Energies are electronic, with no zero-point energy unless they say so. The slab is Ni40Si40, with its lowest 32 atoms held, in a cell of 1.16 nm² by 25 Å, with a dipole correction. Its k-mesh is 2×2 shifted for structures and 3×3 shifted for energies, which are extrapolated from a Gaussian smearing of 0.2 eV. Each energy had a search for lower electronic states. rev-vdW-DF2's also tested for a magnet, and the other methods have spin only where it found one. Wavenumbers are with the slab held still, so by the reduced mass the stretch of a bond to one of its atoms is too low, by up to about half where that atom is much the lighter. Reactants and products are each at their lowest found, and apart, from runs that aren't among those timed here. Atoms count as bonded within 1.22 times the sum of their covalent radii plus 0.1 Å, and hollows of different stacking aren't told apart.", "search": "The learned potential PET-MAD began 18 scans and 40 guesses with the bonds half made, and refined the lowest, which it also tried at 24 other places. Another learned potential climbed from 32 copies of the lowest tops. DFT tried 2 of the lowest paths, and a lower one may exist. Moves between sites and conformers are taken to be faster than the step. One calculator jumped between all these structures, which is the likely cause of any warning on its trajectory's energy.", "known_errors": ["Against 15 barriers of small molecules on Ru, Rh, Ir and NiAl, derived from measurements (three are those of functionals that match molecular beams, one of them RPBE), the mean absolute error was 0.41 eV (46% of the mean size) in rev-vdW-DF2, 0.50 (55%) in r²SCAN+rVV10, 0.35 (39%) in optB88-vdW and 0.16 (18%) in RPBE. On average rev-vdW-DF2 put the 7 from the gas 0.56 eV (77%) too low, the 5 splittings on the surface 0.29 eV (31%) too low and the 3 recombinations 0.28 eV (22%) too high. In rev-vdW-DF2, 29 differences between them of over 0.2 eV (0.87 on average) were 58% off, and 86% had the right sign. So rev-vdW-DF2 missed our pass mark (0.2 eV and 25%, with differences under 50% off and 85% right in sign). RPBE met it. Trends between faces are barely tested. No measured case had a halogen, a precursor or a large ligand, or was on Mo or a silicide.", "In all 26 whole reactions that were checked against tabulated enthalpies (of metal halides, carbonyls and RuO₄), all four methods put the way from the gaseous precursor to the film too far uphill, by a mean 1.6 to 1.9 eV a molecule (47% to 57% of the mean size). Their spread doesn't show this error, and how it's shared among the steps is unknown.", "A random 162 steps were searched again on PET-MAD alone, about three times as hard and from another seed. In rev-vdW-DF2 its top was over 0.1 eV lower (about 14% of a typical barrier) in 24, and that much higher in 11. Only 10 of the lower ones were converged saddles that lead to the products, and those were at most 0.5 eV lower.", "As a test of the program alone, VASP made r²SCAN+rVV10 single points on the same structures for 1099 steps of smaller fragments without spin. Its barriers differed from our DFT code's by a mean 0.004 eV (0.6% of their mean size), and by at most 0.03."], "outcome": "The top is a saddle that was converged on DFT's forces, with a negative curvature along its mode. DFT relaxations from its two sides gave the structures before and after it. Those could stop at 0.05 eV/Å, so either may be a shelf and no true minimum.", "reaction_energy_eV": {"rev-vdW-DF2": -0.63, "r²SCAN+rVV10": -0.65, "optB88-vdW": -0.54, "RPBE": -0.69, "range": "0.15 eV, 24% of their mean size (0.11 eV without RPBE)", "signs": "agree"}, "in_rev-vdW-DF2": {"apart": {"Ni(PF3)2*": "Ni to 1 Ni and 2 Si", "Ni(PF3)*": "Ni to 4 Ni and 3 Si", "PF3*": "P to 1 Ni"}, "along_the_path": {"before": {"eV_against_the_top_on_the_structures_mesh": -0.09, "parting_Ni1–P7_Å": 2.12, "bonded": "Ni to 1 Ni and 2 Si"}, "top": {"eV_against_the_top_on_the_structures_mesh": 0.0, "parting_Ni1–P7_Å": 2.21, "bonded": "Ni to 2 Ni and 2 Si; P to 1 Ni"}, "after": {"eV_against_the_top_on_the_structures_mesh": -1.07, "parting_Ni1–P7_Å": 3.72, "bonded": "Ni to 4 Ni and 3 Si; P to 1 Ni"}}, "at_the_top": {"bonds_to_the_slab_Å": {"Ni1–Si(s)": [2.34, 2.41], "Ni1–Ni(s)": [2.52, 2.63], "P7–Ni(s)": [2.5]}, "own_bonds_Å": {"Ni1–P3": 2.09, "F2–P3": 1.58, "P3–F4": 1.58, "P3–F5": 1.58, "Ni1–P7": 2.21, "F6–P7": 1.6, "P7–F8": 1.59, "P7–F9": 1.58}, "bader_charge_e": -0.24, "bader_charges_e": {"Ni1": -0.11, "F2": -0.8, "P3": 2.38, "F4": -0.79, "F5": -0.79, "F6": -0.81, "P7": 2.27, "F8": -0.79, "F9": -0.8}, "work_function_eV": {"clean": 5.01, "with_it": 5.25}, "d_band_centre_of_the_bonded_atoms_when_clean_eV": -1.77, "largest_move_of_a_slab_atom_Å": 0.33, "wavenumbers_cm-1": "50i 24 33 39 53 66 88 106 115 129 172 182 210 235 296 328 344 349 357 466 488 738 766 810 815 830 842", "structure_Å": "Ni1 0.00 0.00 1.47; F2 -1.67 -2.23 2.99; P3 -1.09 -0.77 3.08; F4 -2.41 -0.02 3.49; F5 -0.45 -0.89 4.52; F6 3.09 1.63 2.51; P7 1.77 0.71 2.58; F8 1.15 1.53 3.78; F9 2.44 -0.48 3.39; Si(s) -0.29 1.79 -0.01; Si(s) -1.86 -0.58 0.06; Ni(s) 1.28 -1.64 -0.13; Ni(s) 1.91 0.89 0.09"}}, "run_times": ["a search for a fragment's poses with the learned potential PET-MAD (89 atoms): 1,174 s on 16 vCPUs (AMD EPYC).", "a search for a step's saddles with the learned potential PET-MAD (89 atoms): 1,760 s on 16 vCPUs (AMD EPYC).", "rev-vdW-DF2 search for a saddle and its ends in our DFT code, with the learned potential PET-MAD choosing the steps, 2 runs (89 atoms): 225 to 4,869 s each on 16 vCPUs (AMD EPYC, Intel Xeon).", "rev-vdW-DF2 relaxation of a slab in our DFT code (80 atoms): 40 s on 16 vCPUs (Intel Xeon).", "rev-vdW-DF2 single point on a slab in our DFT code, with a search for lower electronic states, 3 runs (80 to 89 atoms): 38 to 545 s each on 16 vCPUs (AMD EPYC, Intel Xeon).", "r²SCAN+rVV10 single point on a slab in our DFT code, with a search for lower electronic states, 2 runs (80 to 89 atoms): 129 to 477 s each on 16 vCPUs (AMD EPYC, Intel Xeon).", "optB88-vdW single point on a slab in our DFT code, with a search for lower electronic states, 2 runs (80 to 89 atoms): 35 to 81 s each on 16 vCPUs (AMD EPYC, Intel Xeon).", "RPBE single point on a slab in our DFT code, with a search for lower electronic states, 2 runs (80 to 89 atoms): 28 to 133 s each on 16 vCPUs (AMD EPYC, Intel Xeon).", "searches for saddles and their ends with a learned potential, and not DFT (89 atoms): 13 s on one shared H100.", "rev-vdW-DF2 force constants of an adsorbate by finite differences in our DFT code, 2 runs (89 atoms): 423 to 1,859 s each on 16 vCPUs (Intel Xeon)."]}